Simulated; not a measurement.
{"formula": "V2O5", "space_group": "Pmmn", "property": "point defect", "of": {"defect": "O vacancy", "site": ["O", "4e", 0.25, 0.1032, 0.4852]}, "method": {"name": "r²SCAN+rVV10 supercell at one k-point, searched from several starting structures in PBEsol, corrected for its size, and set against HSE06's band edges, with the energies of the states that are stable or nearly so from a larger supercell of 224 atoms", "program": "VASP 6.6.1, with our DFT code for the band edges and the permittivity, and pydefect 0.10.1 for the correction", "known_error": "Seven anion vacancies' levels were 0.6 eV from measured ones on average; formation energies were 0.5 eV off for Schottky and Frenkel pairs, nearly all in halides, and a like calculation of neutral oxygen vacancies was 0.8 eV off; those tests had no larger supercell."}, "notes": ["Only the nearest neighbours are listed, so longer bonds may be left out. An element's sites are numbered in the order in which the structure lists them. In such a compound of V, HSE06's gap may be too wide as well as too narrow, and the levels' depths err with it. The edges' error also passes into the formation energies of charged states, and of those with a shallow or localised carrier.", "The remaining notes are on the crystal's structure and ground state.", "A real form can lie above another if it is made at high pressure or temperature. DFT can also misrank two forms, as r²SCAN puts rutile above anatase, and hcp Co above bcc.", "In our tests on thirteen oxides of pentavalent V, the gap in r²SCAN was from 13% narrower than the measured one to 30% wider, and more often wider."], "caution": "Some of these results are doubtful; see the notes after them.", "structure": {"origin_choice": 2, "cell": {"a": 3.535, "b": 11.564, "c": 4.222}, "sites": [["V", "4e", 0.25, 0.1018, 0.1118], ["O", "2a", 0.25, 0.25, 1.0064], ["O", "4e", 0.25, 0.1032, 0.4852], ["O", "4e", 0.25, 0.5687, 0.9962]], "relaxed_in": "r²SCAN+rVV10", "starting_structure": "a calculated one from the Materials Project"}, "values": {"host_band_gap_eV": 3.26, "stable_charges": [2, 1, 0], "further_charges_may_be_stable": true, "transition_levels": [{"charges": "+2/+1", "above_valence_band_eV": 2.41, "below_conduction_band_eV": 0.85, "kind": "electron localised at the defect"}, {"charges": "+1/0", "above_valence_band_eV": null, "below_conduction_band_eV": null}], "formation_energy_with_fermi_level_at_valence_band_top_eV": {"+2": -3.82, "+1": -1.41, "0": null}, "formation_energy_with_fermi_level_in_mid_gap_eV": -0.56, "growth_for_these_energies": {"favours_the_defect": "most", "chemical_potentials_from_elements_at_0_K_eV": {"O": -1.1}, "in_equilibrium_with": ["solid V₃O₇ from the Materials Project"]}, "unpaired_electrons": {"+2": 0, "+1": 1}, "capture_of_a_carrier": {"charge_before": 1, "captures": "hole", "zero_phonon_line_eV": 2.41, "relaxation_energy_eV": 0.64, "mean_phonon_energy_meV": 95, "huang_rhys_factor": 6.7, "classical_barrier_to_nonradiative_capture_eV": 1.23, "emission_peak_if_radiative_eV": 1.77, "emission_width_at_300_K_eV": 0.59}}, "ground_state": {"method": "r²SCAN+rVV10", "program": "our DFT code", "energy_above_hull_meV_per_atom": 13, "magnetic_order": "none"}, "notes_on_the_results": {"notes": ["Charges from +2 to 0 were calculated, in a supercell of 112 atoms whose images lie 11.0 Å apart. There, at one mean-value k-point, away from Γ, VASP relaxed 15 defect structures with PBEsol, and then, with r²SCAN+rVV10, the best at each charge that the defect held. A relaxation stops, often at its first step in the second functional, once it is predicted to gain under 4 meV more in the first or 8 meV in the second, and that gain is counted. One that runs out of steps may have up to 50 meV left. The size correction (after Kumagai and Oba) uses a static permittivity of 5 to 27 by axis. Each of three sites of O had its own search through the charges. The numbers here are for the site O2, on which the defect costs least in r²SCAN+rVV10, to within 0.1 eV, in mid-gap.", "Aligned by the mean electrostatic potential, HSE06's valence-band top lies 0.66 eV below r²SCAN+rVV10's, and its conduction-band bottom 0.59 eV above r²SCAN+rVV10's, whose gap is 2.01 eV with the supercell's settings. Unless it is said below, a deep level stays put while those edges move, so its depth changes by that edge's shift.", "With r²SCAN+rVV10, VASP also relaxed the states that are stable or nearly so in a larger supercell, of 224 atoms whose images lie 14.3 Å apart, and corrected them likewise. That changed their energies by +0.14 eV at +2 and +0.08 eV at +1 with the electron trapped. The results include those changes, while the structures, the relaxation that follows a capture and any other state's energy are the first cell's. Counting from the valence-band top, the first cell alone gave (+2/+1) at 2.47 eV; (+1/0) not settled. A still larger cell might move the formation energy by up to as much again, either way.", "At the level (+2/+1) the electron is localised on a single V (one with 6 O neighbours). Its energy is taken from the orbital that it fills, in the distorted cell with that orbital empty, since r²SCAN would spread it out, and moves with the conduction-band bottom from r²SCAN to HSE06. The level (+1/0) isn't given: a further electron may well be held like the one before it, but this method can't show how deeply. It isn't known whether the defect can turn negative.", "At a charge of +2, one V atom nearby moves 1.0 Å away from the site, and then has 5 O at 1.71 to 1.99 Å. At a charge of +1 the defect has the localised electron. 68% of its orbital is on one V. The V's 6 bonds to O, of 1.69 to 2.18 Å, change by between −0.08 and +0.10 Å.", "At a charge of +1 the defect can capture a hole from the valence-band top, which frees 2.41 eV. The atoms then move, by 1.4 amu^½ Å in mass-weighted distance, and give 0.64 eV to phonons, so the emission peaks at 1.77 eV. Of that relaxation, 0.32 eV is the correction for the cell's size, mostly for the ions' polarisation beyond it. The motion and its forces are only those within the cell. By the forces that set off that motion, the phonons' mean energy is 95 meV, and so the Huang–Rhys factor is 6.7. That makes the band 0.58 eV wide at half its height in the cold, and 0.59 eV at 300 K. The two states' parabolas cross 1.2 eV up, which is the classical barrier to capture without light. Any error in HSE06's gap passes into these energies. Stiff modes rule the phonons' mean energy, so the Huang–Rhys factor is a lower bound. The hole is taken from its band's edge, though by this method it first traps itself in this crystal, by 0.38 eV, which would lower the zero-phonon line by as much. In our tests in GaN, this method's emission peaks were 0.15 to 0.9 eV too low.", "The levels on the other sites are only for information, and are from r²SCAN+rVV10's energies in the first supercell, counted from HSE06's valence-band top. On O1 it costs 0.07 eV more in mid-gap, and has (+2/+1) at 2.57 eV; (+1/0) not settled. On O3 it costs 2.01 eV more in mid-gap, and has (+2/0) unsettled at 2.58 eV. So a lower state on another site may have been missed.", "These numbers aren't settled, and are only for information. With the Fermi level at the valence-band top, the formation energy came out at 1.69 eV or less at a charge of 0. A bound isn't a run's energy, but that of the next charge with a weakly bound carrier added.", "O₂ is taken as no richer than at 1000 K and 1 bar, and all else is at 0 K. With the Fermi level less than 1.91 eV above the valence-band top its energy is below zero, so it would form until it had pushed the Fermi level back.", "The remaining notes are on the crystal's structure and ground state.", "The crystal's relaxation moved far from the starting structure.", "The crystal lies 13 meV per atom above another structure of this formula, one from our own calculations in space group P4/n."]}, "run_times": {"this_property": ["Our DFT code, r²SCAN single point, 2 runs (14 atoms): 8 s (48 k-points) and 14 s (224 k-points) on 4 vCPUs (AMD EPYC).", "Our DFT code, r²SCAN single point with band energies (14 atoms, 48 k-points, bands at 97 k-points): 6 s on 16 vCPUs (AMD EPYC).", "Our DFT code, r²SCAN single point with band energies, 3 runs (14 atoms): from 8 s (48 k-points, bands at 8 k-points) to 13 s (120 k-points, bands at 4 k-points) on 4 vCPUs (AMD EPYC), summing to 31 s.", "Our DFT code, HSE06 single point with band energies (14 atoms, 64 k-points, bands at 3 k-points): 50 s on 16 vCPUs (AMD EPYC).", "Our DFT code, r²SCAN DFPT Γ-point phonons, permittivity and Born charges with their ground state (14 atoms, 100 k-points, further k-points of its own for the field's response): 26 s on 16 vCPUs (AMD EPYC).", "pydefect, finite-size charge corrections, 32 runs: 2 to 8 s each on 4 vCPUs, summing to 2.0 min.", "Its runs, timed or not, include those on the perfect crystal, and any on an element, but not those behind its hull of competing phases."]}}